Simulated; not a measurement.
{"formula": "HoMnO3", "space_group": "P6_3cm", "property": "relaxed structure and ground state", "method": {"name": "PBEsol", "program": "our DFT code", "in_general": "The crystal is relaxed with density functional theory in our DFT code, a plane-wave PAW code, using PBEsol, a GGA functional, with spin. DFT starts from a learned potential's guess (PET-MAD or PET-OMat) where that lies near the starting structure, and from the starting structure too where the guess goes far. A few collinear magnetic orders are tried wherever a moment survives, and the relaxation keeps the starting symmetry unless such an order lowers it. All this is at 0 K, for perfectly ordered crystals, without zero-point energy, spin–orbit coupling, a Hubbard U or long-range dispersion forces.", "caveats": ["Holding 4f in the core can leave false steps in formation energy against La and Lu, which keep it in the valence. We haven't measured them in PBEsol. A frozen 4f shell overstates the lanthanides' contraction. In our r²SCAN tests against measured cells, insulators' volumes were typically 2% too large with Pr or Nd and 1 to 2% too small with Dy to Tm, against 0.5% too large with Y, La or Lu.", "Our PAW files hold the 4f electrons of Ho in the core, as those of a trivalent ion, so its 4f moments and levels are left out unless a method treats that shell by name."]}, "notes": ["Ho is calculated as trivalent, with its 4f electrons held in the core, so their moment and levels are left out. Its PAW file is pslibrary's, regenerated by Quantum ESPRESSO 7.5's atomic code with an added f projector that was set by agreement with VASP.", "Holding 4f in the core can leave false steps in formation energy against La and Lu, which keep it in the valence. We haven't measured them in PBEsol. A frozen 4f shell overstates the lanthanides' contraction. In our r²SCAN tests against measured cells, insulators' volumes were typically 2% too large with Pr or Nd and 1 to 2% too small with Dy to Tm, against 0.5% too large with Y, La or Lu."], "values": {"volume_Å3_per_atom": 11.93, "density_g_per_cm3": 7.46, "formation_energy_eV_per_atom": -2.727, "band_gap_eV": 0.56, "least_direct_gap_eV": 0.58, "magnetic_order_without_4f_moments": "antiferromagnetic", "net_spin_moment_without_4f_moments_μB_per_formula_unit": 0.0, "largest_atomic_spin_moment_without_4f_moments_μB": 2.99}, "structure": {"cell": {"a": 6.026, "c": 11.381}, "sites": [["Ho", "2a", 0, 0, 0], ["Ho", "4b", "1/3", "2/3", 0.0492], ["Mn", "6c", 0.3338, 0, 0.2783], ["O", "2a", 0, 0, 0.3009], ["O", "4b", "1/3", "2/3", 0.2586], ["O", "6c", 0.3034, 0, 0.1153], ["O", "6c", 0.362, 0, 0.4411]], "relaxed_in": "PBEsol", "starting_structure": "a measured one from the Crystallography Open Database", "before_relaxation": {"space_group": "P6_3cm", "cell": {"a": 6.141, "c": 11.412}, "sites": [["Ho", "2a", 0, 0, 0], ["Ho", "4b", "1/3", "2/3", 0.0425], ["Mn", "6c", 0.3224, 0, 0.2731], ["O", "2a", 0, 0, 0.2968], ["O", "4b", "1/3", "2/3", 0.2561], ["O", "6c", 0.3054, 0, 0.1131], ["O", "6c", 0.3567, 0, 0.4405]]}}, "measured": ["Measured at an unlisted temperature: a = 6.141 Å and c = 11.412 Å (Muñoz et al., Chemistry of Materials 13, 1497, 2001; COD 4002323). The relaxed volume is 4.0% smaller. In the measured cell, the relaxed fractional coordinates put every atom within 0.08 Å of its measured place."], "notes_on_the_results": {"notes": ["Relaxed HoMnO₃: space group P6_3cm, 30 atoms in the primitive cell, 11.93 Å³ per atom, 7.46 g/cm³", "Neighbours: Ho1 and Ho2 have 7 O at 2.23 to 2.38 Å. Mn has 5 O (2 at 1.86, 2 at 2.02 and 1 at 2.03 Å) [MnO₅ trigonal bipyramid]. O1 and O2 have 3 Mn at 2.02 to 2.03 Å and 1 Ho at 2.27 to 2.38 Å. O3 and O4 have 1 Mn at 1.86 Å and 3 Ho at 2.23 to 2.29 Å. The shortest Ho–Mn distance is 3.23 Å, Mn–Mn 3.48 Å and Ho–Ho 3.48 Å.", "Formation energy: −2.727 eV per atom, from hcp Ho (space group P6_3/mmc), α-Mn (space group I-43m, taken as ferrimagnetic, unlike the real metal) and O₂ molecules.", "Magnetism: undecided, since the lowest states are too close to rank with confidence. One has a net moment of 1.3 μB per formula unit, and the results here are for another, which is antiferromagnetic, with no net moment. Spins are opposed in 2/3 of the Mn–Mn pairs at 3.48 Å. The moments within atomic spheres, whose radii are about 0.4 of each atom's shortest bond and so grow with it, are Mn ±2.99 and ±2.87; O3 ±0.03; O4 ±0.04 μB. Ho's 4f moment is left out, since its 4f electrons are held in the core.", "This is the lowest state found from 13 collinear starts. On the structure relaxed from parallel spins, rougher runs with fewer k-points give the states these energies in meV per Mn, by the share of Mn–Mn pairs that are opposed: this order (2/3 at 3.51 Å and 5/9 at 6.02 Å), −81; 2/3 at 3.51 Å and 4/9 at 6.02 Å, −81; 2/3 at 3.51 Å and 2/3 at 6.02 Å, −75; 4/9 at 3.51 Å and 2/9 at 6.02 Å, −51; parallel, 0. With each relaxed and with the full k-points, this state lies 89 meV per Mn below parallel spins. The list leaves out further states, from −51 up. In the list, the state at 0 is a metal.", "Band gap (PBEsol): 0.56 eV, indirect, from a point near k = (0.33, 0, 0.5) to A. The least direct gap is 0.58 eV, at A. Here k is in the reciprocal axes of the conventional cell."]}, "run_times": {"this_calculation": ["The learned potential PET-OMat, first guess at the structure, which DFT may not use (30 atoms): 8 s on 4 vCPUs (AMD EPYC).", "Our DFT code, PBEsol single point, 5 runs (30 atoms, spin-polarised): from 31 s (32 k-points) to 45 s (100 k-points, light settings) on 4 vCPUs (AMD EPYC), summing to 3.0 min.", "Our DFT code, PBEsol single point, 16 runs (spin-polarised): from 15 s (30 atoms, 75 k-points, light settings) to 2.7 min (60 atoms, 72 k-points) on 16 vCPUs, summing to 15 min.", "Our DFT code, PBEsol relaxation, 4 runs (spin-polarised): from 3.4 min (30 atoms, 75 k-points, 6 steps) to 9.6 min (60 atoms, 45 k-points, 9 steps) on 16 vCPUs (Intel Xeon), summing to 29 min.", "Our DFT code, PBEsol single point with band energies, 2 runs (30 atoms, 144 k-points, spin-polarised): 3.5 min (bands at 38 k-points) and 5.9 min (bands at 210 k-points) on 16 vCPUs (Intel Xeon).", "Together these used 15 vCPU-hours."]}}